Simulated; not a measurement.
{"formula": "Ba4SbTe2I", "space_group": "P2/m", "property": "spin–orbit splittings at the band edges", "method": {"name": "r²SCAN with spin–orbit coupling", "program": "dft", "known_error": "In our tests on 11 semiconductors with no atom heavier than tellurium, r²SCAN's split-off energies were typically 5% under the measured ones (in Carrier and Wei, arXiv:cond-mat/0403409), while its gaps are usually too narrow, and its spin splittings have had only one test against measurement (Sakano et al., arXiv:1205.3005)."}, "notes": ["The bands, and so the gap, were made self-consistent with spin–orbit coupling, with no atom moved.", "The crystal has an inversion, which with time reversal keeps every level twofold, so no band's spins are split.", "The remaining notes are on the crystal's structure and ground state.", "Without spin–orbit coupling, a narrow gap in r²SCAN+rVV10 of a compound of Sb, Te, Hg or Tl can be too wide as well as too narrow.", "With spin–orbit coupling a gap in r²SCAN+rVV10 is usually too narrow, so it needn't be nearer the real one than the gap without."], "caution": "Some of these results are doubtful; see the notes after them.", "structure": {"cell": {"a": 8.615, "b": 5, "c": 8.605, "beta": 109.04}, "sites": [["Ba", "2m", 0.2585, 0, 0.768], ["Ba", "2n", 0.2475, 0.5, 0.2381], ["Sb", "1a", 0, 0, 0], ["Te", "1e", 0.5, 0.5, 0], ["Te", "1g", 0.5, 0, 0.5], ["I", "1f", 0, 0.5, 0.5]], "relaxed_in": "r²SCAN+rVV10", "starting_structure": "a calculated one from the Alexandria database"}, "values": {"r²SCAN_gap_without_the_coupling_eV": 0.58, "r²SCAN_gap_with_the_coupling_eV": 0.45, "valence_top_at": "Γ", "conduction_bottom_at": "Γ", "valence_spin_splitting_meV": 0, "valence_spin_splitting_coefficient_α_eV_Å": 0, "conduction_spin_splitting_meV": 0, "conduction_spin_splitting_coefficient_α_eV_Å": 0}, "ground_state": {"method": "r²SCAN+rVV10", "program": "dft", "energy_above_hull_meV_per_atom": 23, "magnetic_order": "none"}, "notes_on_the_results": {"notes": ["Without the coupling, the valence edge at Γ has three levels within 513 meV. With it, the second pair of levels there lies 320 meV lower than the first, and the third 775 meV lower. The closest fit to one threefold level has a split-off energy of 481 meV. That doesn't count as a value, since levels so far apart may be unrelated, and fit by chance.", "Without the coupling, the conduction edge isn't a threefold level that lies clear of the other bands, so it gets no split-off energy."]}, "run_times": {"this_property": ["r²SCAN single point, 2 runs (8 atoms): 13 s (32 k-points) and 29 s (120 k-points) on 4 vCPUs (Intel Xeon).", "r²SCAN single point with band energies (8 atoms, 80 k-points, bands at 136 k-points): 17 s on 16 vCPUs (Intel Xeon).", "r²SCAN single point with band energies (8 atoms, 80 k-points, bands at 5 k-points): 22 s on 4 vCPUs (Intel Xeon).", "r²SCAN+SOC single point with band energies (8 atoms, 48 k-points, with a search for the band edges over many further k-points): 33 s on 16 vCPUs (Intel Xeon).", "Together these used 18 vCPU-minutes."]}}